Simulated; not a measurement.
{"formula": "Ca2Pd5Zn12", "space_group": "R-3m", "property": "relaxed structure and formation energy", "method": {"name": "r²SCAN", "program": "dft", "known_error": "On alloys and other crystals with few anions or none in our tests, it missed measured formation enthalpies by 0.05 eV per atom and volumes by 1.5% on average. Its competing phases and elements may have used any of our builds. Put on one zero, their energies agreed within 0.13 meV per atom in nine of ten, but about one magnetic run in fifty ended in another state."}, "notes": ["A learned potential took the relaxation's first steps, and DFT finished it. No distortion of lower symmetry was looked for, except any that an order of spins or orbitals brings, so the crystal may be unstable against one.", "The hull is built from a list of measured and predicted phases of these elements, in the same method. Most of those were relaxed by a learned potential and then loosely by DFT, which in a few left the potential's cell as it was.", "In our tests the cohesive energies of 22 transition metals missed by 0.4 eV per atom on average, and a compound carries its elements' errors in proportion.", "The states at the Fermi level are averaged over about 0.1 eV.", "A label such as Pd1 counts that element's sites, in the structure's order.", "The formation energy is relative to fcc Ca, fcc Pd (ferromagnetic in r²SCAN, unlike the real metal; the moments lower that metal by about 10 meV per Pd atom) and hcp Zn.", "Our list of phases has no other structure of this formula, so none was compared."], "values": {"formation_energy_eV_per_atom": -0.413, "energy_above_hull_meV_per_atom": 66, "cohesive_energy_eV_per_atom": 2.64, "band_gap_eV": 0.0, "states_at_fermi_level_per_eV_per_atom": 0.37, "unenhanced_sommerfeld_coefficient_mJ_per_K2_per_mol_of_atoms": 0.88, "density_g_per_cm3": 7.49, "volume_Å3_per_atom": 16.29, "magnetic_order": "none", "dimensions_of_bonding": 3, "is_polar": false, "nearest_neighbours_Å": {"Pd–Zn": 2.56, "Pd–Pd": 2.69, "Ca–Pd": 2.97}, "neighbours": {"Ca": "4 Pd (1 at 2.97 and 3 at 3.39 Å) and 15 Zn (9 at 3.26, 3 at 3.33 and 3 at 3.55 Å)", "Pd1": "4 Pd (1 at 2.69 and 3 at 2.75 Å), 9 Zn (3 at 2.78 and 6 at 2.93 Å) and 1 Ca at 2.97 Å", "Pd2": "8 Zn (4 at 2.56 and 4 at 2.61 Å), 2 Pd at 2.75 Å and 2 Ca at 3.39 Å [icosahedron]", "Zn1": "4 Pd (2 at 2.56 and 2 at 2.93 Å), 6 Zn (2 at 2.60, 2 at 2.70 and 2 at 2.78 Å) and 2 Ca at 3.26 Å [distorted icosahedron]", "Zn2": "3 Pd (2 at 2.61 and 1 at 2.78 Å), 6 Zn (2 at 2.67, 2 at 2.70 and 2 at 2.78 Å) and 3 Ca (1 at 3.26, 1 at 3.33 and 1 at 3.55 Å)"}, "lowest_mixture_of_other_formulas": [{"formula": "Ca2Pd4Zn13", "space_group": "R3m", "share_of_atoms": 0.429, "formation_energy_eV_per_atom": -0.43, "structure_is_from": "our own calculations"}, {"formula": "CaPd2Zn3", "space_group": "P6/mmm", "share_of_atoms": 0.361, "formation_energy_eV_per_atom": -0.596, "structure_is_by_analogy": true}, {"formula": "PdZn3", "space_group": "I4/mmm", "share_of_atoms": 0.21, "formation_energy_eV_per_atom": -0.376, "structure_is_from": "the Materials Project"}], "energy_above_that_mixture_meV_per_atom": 66}, "structure": {"cell": {"a": 9.072, "c": 13.028}, "sites": [["Ca", "6c", 0, 0, 0.3314], ["Pd", "6c", 0, 0, 0.1031], ["Pd", "9d", 0.5, 0, 0.5], ["Zn", "18f", 0.2869, 0, 0], ["Zn", "18h", 0.1651, 0.8349, 0.1801]], "relaxed_in": "r²SCAN", "before_relaxation": {"source": "a calculated one from the Alexandria database", "space_group": "R-3m", "cell": {"a": 9.177, "c": 13.192}, "sites": [["Ca", "6c", 0, 0, 0.3306], ["Pd", "6c", 0, 0, 0.1031], ["Pd", "9d", 0.5, 0, 0.5], ["Zn", "18f", 0.2881, 0, 0], ["Zn", "18h", 0.1653, 0.8347, 0.1815]]}}, "notes_on_the_results": {"notes": ["No lower state came from starting with parallel or opposed spins."]}, "run_times": {"relaxation_and_ground_state": ["The learned potential PET-MAD, first guess at the structure, which DFT may not use (19 atoms): 12 s on 4 vCPUs (AMD EPYC).", "r²SCAN single point, 3 runs (19 atoms): from 19 s (32 k-points, spin-polarised) to 28 s (128 k-points, light settings) on 4 vCPUs, summing to 70 s.", "r²SCAN single point, 10 runs: from 10 s to 41 s (both of those: 19 atoms, 5×5×5 k-mesh, spin-polarised, light settings) on 16 vCPUs (Intel Xeon), summing to 3.6 min.", "r²SCAN relaxation, 2 runs (19 atoms): 20 s (112 k-points, 6 steps) and 39 s (400 k-points, 4 steps) on 16 vCPUs (Intel Xeon).", "r²SCAN single point with band energies (19 atoms, 175 k-points, bands at 98 k-points): 41 s on 16 vCPUs (Intel Xeon).", "Together these used 90 vCPU-minutes."]}}